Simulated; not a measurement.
{"formula": "Rb3KBr4", "space_group": "Cmmm", "property": "orbital make-up of the electronic states", "method": {"name": "r²SCAN+rVV10, with Löwdin's projections of the states", "program": "our DFT code", "known_error": "In our tests on 61 crystals, our DFT code and VASP agreed within 0.05 eV on a centre and 1 point on a share nine times in ten, but another choice of orbitals often changes a share by 10 to 60% of itself, and typically moves a centre by 0.1 eV, or by 0.3 for an early metal's d and 0.7 for a metal's p."}, "notes": ["Our DFT code projects the states on free atoms' orbitals, made orthogonal by Löwdin's method, and our own script averages over energy, so counts and shares are approximate.", "A shell's centre is the mean energy of the middle 80% of its filled states, over all its element's atoms, and its marks are the means around their 10% and 90% points. Its count includes its share of the bonds, so a formally empty shell has one too.", "Energies are from the valence-band top, and states are counted down to −17 eV. A shell may have gaps between its marks, so its centre is a mean and needn't be a level. Weight in a distant band can pull a mark far out, and the centre too.", "The shares of the highest filled and the lowest empty state are means over any states that are degenerate with them. Those within 0.3 eV can differ, since a flatter band nearby can outweigh that state.", "These states are calculated without spin–orbit coupling, which would split Br 4p and Rb 4p.", "The remaining notes are on the crystal's structure and ground state.", "The gap of a halide in r²SCAN+rVV10 is typically 25 to 35% too narrow, by our tests."], "caution": "Some of these results are doubtful; see the notes after them.", "values": {"filled_shells": {"Rb 4p": {"electrons_per_atom": 6.0, "centre_eV": -8.68, "lower_mark_eV": -8.8, "upper_mark_eV": -8.6}, "K 3p": {"electrons_per_atom": 6.0, "centre_eV": -11.5, "lower_mark_eV": -11.6, "upper_mark_eV": -11.5}, "Br 4p": {"electrons_per_atom": 5.8, "centre_eV": -0.41, "lower_mark_eV": -0.8, "upper_mark_eV": -0.2}}, "shares_within_0.3_eV_of_the_valence_band_top_percent": {"Br 4p": 98, "the rest": 2}, "shares_within_0.3_eV_of_the_conduction_band_bottom_percent": {"Br 4p": 2, "the rest": 98}, "shares_of_the_highest_filled_state_percent": {"Br 4p": 99, "the rest": 1}, "shares_of_the_lowest_empty_state_percent": {"the rest": 100}}, "structure": {"cell": {"a": 9.585, "b": 13.547, "c": 4.787}, "sites": [["Rb", "2a", 0, 0, 0], ["Rb", "4f", 0.25, 0.25, 0.5], ["K", "2b", 0.5, 0, 0], ["Br", "4h", 0.2584, 0, 0.5], ["Br", "4i", 0, 0.2544, 0]], "relaxed_in": "r²SCAN+rVV10", "starting_structure": "a calculated one from the Alexandria database"}, "ground_state": {"method": "r²SCAN+rVV10", "program": "our DFT code", "energy_above_hull_meV_per_atom": 6, "magnetic_order": "none"}, "notes_on_the_results": {"notes": ["The highest energy at which Rb 4p holds most of the states is −8.53 eV, and the next band begins 7.45 eV above that. The highest energy at which K 3p holds most of the states is −11.43 eV, and the next band begins 2.55 eV above that.", "The rest of the states lies in shells that aren't named, such as most elements' outer s, or in no orbital, as between the atoms. At the conduction-band bottom it is so large that the named shells are a poor description. Most metals' empty p shells aren't projected on, so their neighbours' counts and shares take in part of that weight."]}, "run_times": {"this_property": ["Our DFT code, r²SCAN+rVV10 single point with density of states (8 atoms, 96 k-points, 588-point k-mesh for the density of states): 24 s on 16 vCPUs (Intel Xeon)."]}}